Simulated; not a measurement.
{"formula": "HfTiMn2", "space_group": "P4/mmm", "property": "Bader charges", "method": {"name": "r²SCAN, with Bader's analysis of the density", "program": "our DFT code", "known_error": "In our tests on over 100 crystals, our DFT code's and VASP's mean charges of an element differed by 0.01 e in the median, and by about 0.3 e at most, in perchlorates, where our DFT code's match a calculation with all the electrons."}, "notes": ["A Bader charge is not an oxidation state: in a salt it's usually smaller, and in an alloy it also counts how the atoms share the space.", "Our own script averages the atoms' charges, and gives any maximum of the density on a bond between two like atoms of a non-metal or metalloid to those atoms.", "Electrons between the atoms, as in an electride, count as an atom's unless the density has a maximum there.", "The values leave out spin–orbit coupling.", "The remaining notes are on the crystal's structure and ground state.", "r²SCAN can give a metal moments that are too large, or that the real one lacks, and can choose the wrong order.", "r²SCAN's large moments on Mn made several metals' volumes over 5% too large in our tests."], "structure": {"cell": {"a": 3.193, "c": 6.416}, "sites": [["Hf", "1a", 0, 0, 0], ["Ti", "1b", 0, 0, 0.5], ["Mn", "2h", 0.5, 0.5, 0.2771]], "relaxed_in": "r²SCAN", "starting_structure": "a calculated one from the Alexandria database"}, "values": {"mean_charges_e": {"Hf": 0.9, "Ti": 1.0, "Mn": -0.95}, "mean_basin_volumes_Å3": {"Hf": 17.0, "Ti": 11.6, "Mn": 18.4}}, "ground_state": {"method": "r²SCAN", "program": "our DFT code", "energy_above_hull_meV_per_atom": 78, "magnetic_order": "ferrimagnetic"}, "run_times": {"this_property": ["Our DFT code, r²SCAN single point with Bader charges (4 atoms, 3,468 k-points, spin-polarised): 75 s on 4 vCPUs (AMD EPYC)."]}}